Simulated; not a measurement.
{"formula": "Zn4B6O12S", "space_group": "I-43m", "property": "Bader charges", "method": {"name": "r²SCAN, with Bader's analysis of the density", "program": "our DFT code", "known_error": "In our tests on over 100 crystals, our DFT code's and VASP's mean charges of an element differed by 0.01 e in the median, and by about 0.3 e at most, in perchlorates, where our DFT code's match a calculation with all the electrons."}, "notes": ["A Bader charge is not an oxidation state: in a salt it's usually smaller, and in an alloy it also counts how the atoms share the space.", "Our own script averages the atoms' charges, and gives any maximum of the density on a bond between two like atoms of a non-metal or metalloid to those atoms.", "The remaining notes are on the crystal's structure and ground state.", "The gap in r²SCAN is typically 20 to 30% too narrow, by our tests."], "structure": {"cell": {"a": 7.622}, "sites": [["Zn", "8c", 0.1711, 0.1711, 0.1711], ["B", "12d", 0.25, 0.5, 0], ["O", "24g", 0.1429, 0.1429, 0.425], ["S", "2a", 0, 0, 0]], "relaxed_in": "r²SCAN", "starting_structure": "a measured one from the Crystallography Open Database"}, "values": {"mean_charges_e": {"Zn": 1.28, "B": 2.45, "O": -1.57, "S": -0.94}, "mean_basin_volumes_Å3": {"Zn": 10.4, "B": 1.2, "O": 12.2, "S": 26.1}}, "ground_state": {"method": "r²SCAN", "program": "our DFT code", "energy_above_hull_meV_per_atom": 0, "magnetic_order": "none"}, "run_times": {"this_property": ["Our DFT code, r²SCAN single point with Bader charges (23 atoms, 6×6×6 k-mesh): 59 s on 4 vCPUs (AMD EPYC)."]}}